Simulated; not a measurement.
{"formula": "AgCd2GaS4", "space_group": "Pmn2_1", "property": "core-level binding energy in X-ray photoemission", "of": {"line": "Ga 2p3/2"}, "method": {"name": "HSE06 without the valence electrons' spin–orbit coupling, with a core electron taken out of one atom in a supercell of 32 atoms, and the valence electrons relaxed (ΔSCF)", "program": "dft", "known_error": "In our tests without moments, this calculation in HSE06 put 15 measured lines of elements past Ti too low by 0.4 to 2.8 eV, so only differences between one element's crystals should be set against measurements."}, "notes": ["The hole leaves the supercell charged. The DFT code adds 0.40 eV for its periodic images, with the electrons' permittivity of 5.6 to 5.8 that it gives in r²SCAN.", "Counted from the valence band's top, an energy tells as much of that top as of the atom's charge, and a spectrum that is counted from the Fermi level would lie higher.", "The energies are the calculation's own, with no measured line to set their scale. In the supercell, the DFT code's search for a lower state of the electrons was off. Satellites, vibrations and surfaces are left out.", "The remaining notes are on the crystal's structure and ground state.", "r²SCAN puts Cu's and Ag's filled d levels too high, so such a compound's gap is typically 0.6 to 1.1 eV too narrow, and can close."], "values": {"binding_energy_from_the_valence_band_top_eV": 1113.46, "counted_from": "the valence band's top"}, "structure": {"cell": {"a": 8.178, "b": 6.926, "c": 6.631}, "sites": [["Ag", "2a", 0, 0.1596, 0], ["Cd", "4b", 0.2472, 0.3239, 0.496], ["Ga", "2a", 0, 0.8228, 0.4998], ["S", "2a", 0, 0.1338, 0.6146], ["S", "2a", 0, 0.8201, 0.1557], ["S", "4b", 0.2324, 0.6749, 0.6125]], "relaxed_in": "r²SCAN", "starting_structure": "a measured one from the Crystallography Open Database"}, "ground_state": {"method": "r²SCAN", "program": "dft", "energy_above_hull_meV_per_atom": 0, "magnetic_order": "none"}, "notes_on_the_results": {"notes": ["The same calculation in plain r²SCAN gives 1119.30 eV. Part of that difference is the core's own, and alike in all of the element's crystals."]}, "run_times": {"this_property": ["HSE06 single point (16 atoms, 32 k-points): 60 s on 16 vCPUs (Intel Xeon).", "r²SCAN DFPT permittivity and Born charges with their ground state (16 atoms, 54 k-points, 54-point k-mesh for the density and further k-points of its own for the field's response): 80 s on 16 vCPUs (AMD EPYC).", "pydefect, image-charge correction: 2 s on 4 vCPUs (AMD EPYC).", "HSE06 ΔSCF core-level binding energy from a ground state and a spin-polarised core-hole run (32 atoms, 16 k-points): 17 min on 32 vCPUs (AMD EPYC).", "r²SCAN single point (16 atoms, 32 k-points): 17 s on 4 vCPUs (AMD EPYC).", "r²SCAN ΔSCF core-level binding energy from a ground state and a spin-polarised core-hole run (32 atoms, 16 k-points): 58 s on 16 vCPUs (AMD EPYC).", "Together these used 10 vCPU-hours."]}}